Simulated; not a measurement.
{"formula": "K2CuIBr6", "space_group": "I4/mmm", "property": "spin–orbit splittings at the band edges", "method": {"name": "r²SCAN with spin–orbit coupling", "program": "dft", "known_error": "In our tests on 11 semiconductors with no atom heavier than tellurium, r²SCAN's split-off energies were typically 5% under the measured ones (in Carrier and Wei, arXiv:cond-mat/0403409), while its gaps are usually too narrow, and its spin splittings have had only one test against measurement (Sakano et al., arXiv:1205.3005)."}, "notes": ["The bands, and so the gap, were made self-consistent with spin–orbit coupling, with no atom moved.", "The crystal has an inversion, which with time reversal keeps every level twofold, so no band's spins are split.", "Coordinates of k are in the reciprocal axes of the conventional cell.", "The remaining notes are on the crystal's structure and ground state.", "The ground state's two gaps alone don't show whether spin–orbit coupling has inverted the bands.", "r²SCAN+rVV10 puts Cu's and Ag's filled d levels too high, so such a compound's gap is typically 1 to 2 eV too narrow, and can close.", "With spin–orbit coupling a gap in r²SCAN+rVV10 is usually too narrow, unless the bands are inverted, so it needn't be nearer the real one than the gap without."], "caution": "Some of these results are doubtful; see the notes after them.", "structure": {"cell": {"a": 7.652, "c": 11.505}, "sites": [["K", "4d", 0, 0.5, 0.25], ["Cu", "2a", 0, 0, 0], ["I", "2b", 0, 0, 0.5], ["Br", "4e", 0, 0, 0.2033], ["Br", "8h", 0.2459, 0.2459, 0]], "relaxed_in": "r²SCAN+rVV10", "starting_structure": "a calculated one from the Alexandria database"}, "values": {"r²SCAN_gap_without_the_coupling_eV": 0.26, "r²SCAN_gap_with_the_coupling_eV": 0.15, "valence_top_at": "near k = (0, 0, 0.58)", "conduction_bottom_at": "Γ", "valence_spin_splitting_meV": 0, "valence_spin_splitting_coefficient_α_eV_Å": 0, "conduction_spin_splitting_meV": 0, "conduction_spin_splitting_coefficient_α_eV_Å": 0}, "ground_state": {"method": "r²SCAN+rVV10", "program": "dft", "energy_above_hull_meV_per_atom": 94, "magnetic_order": "none"}, "notes_on_the_results": {"notes": ["In so narrow a gap the coupling may have inverted the bands, which this calculation doesn't check.", "Without the coupling, neither edge is a threefold level that lies clear of the other bands, so no split-off energy is given."]}, "run_times": {"this_property": ["r²SCAN single point, 2 runs (10 atoms): 9 s (3×3×3 k-mesh) and 15 s (5×5×5 k-mesh) on 4 vCPUs (Intel Xeon).", "r²SCAN single point with band energies, 3 runs (10 atoms, 75 k-points): from 11 s (bands at 12 k-points) to 29 s (bands at 60 k-points) on 4 vCPUs (Intel Xeon), summing to 54 s.", "r²SCAN+SOC single point with band energies (10 atoms, 75 k-points, with a search for the band edges over many further k-points): 7 s on 16 vCPUs (AMD EPYC).", "Together these used 7.1 vCPU-minutes."]}}